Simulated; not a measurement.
{"material": "amorphous Si₉₄Ti₆ oxide", "family": "silicate glasses and oxynitrides", "design": {"base": "Si", "second": "Ti", "second_percent": 6, "third": null, "third_percent": 0, "fourth": null, "fourth_percent": 0, "nitrogen": 0}, "nominal_atomic_percent": {"O": 66.67, "Si": 31.33, "Ti": 2.0}, "method": "One cell of this glass, which learned potentials quenched from the melt and DFT then relaxed. One cell's values scatter about the glass's. Springs kept the hot anions from pairing. So fast a quench leaves more disorder than a real glass has, and the composition may really crystallise or unmix. VASP then calculated the cells in r²SCAN+rVV10 at one k-point, without spin. A cell counts as relaxed if no force is over 0.15 eV/Å. A learned potential proposes how the ions follow a strain or a field, and directions in which it slides are pinned. That can leave one cell's modulus a fifth too high. The moduli are Voigt's averages, an upper bound. Neighbours are counted within 1.32 times the cation's usual distance to its three nearest anions, and their means are over the cations. The mean bond length averages each kind of bond's median. The formation energy is from the elements' crystals and molecules, whose runs had their own cutoff and k-meshes, with no correction. The electrons' responses are plain r²SCAN's. The spectrum is of independent electrons on a finer mesh, with the empty bands raised by HSE06's shift. Tauc's line is fitted where α is 30,000 to 100,000 per cm, and no gap is given where it ends well below the cells' lowest transitions. The index is at 633 nm, from ε∞ in a finite field, with that spectrum's dispersion.", "check_against_measurements": {"summary": "Against measurements on dense films and bulk glasses of oxides and oxynitrides, this method's mean error, and its root-mean-square error in a change, were: density 1% low and 5% (45 cases); Young's modulus 18% low and 21% (29 cases); index 1% high and 3% (34 cases); dielectric constant κ 3% low and 37% (76 cases); Tauc gap 13% low and 23% (31 cases, and 1 with no value). Over amorphous materials of all sorts, they were 1% high and 2% for 50 bond lengths, and 1% high and 13% for 53 coordination numbers. No formation energy or thermal conductivity was compared.", "properties": {"density": {"bar": "met", "least_change_taken_as_resolved": "12%"}, "Young's modulus": {"bar": "missed, with an error in a change of 21% (23% among films), against a bar of 11% and 64% for predicting no change", "least_change_taken_as_resolved": "26%"}, "refractive index": {"bar": "missed, with an error in a change of 4.1% among films, against a bar of 3.5% and 19% for predicting no change", "least_change_taken_as_resolved": "7%"}, "dielectric constant κ": {"bar": "missed, with an error in a change of 37% (45% among films), against a bar of 15% and 90% for predicting no change", "least_change_taken_as_resolved": "45%"}, "Tauc gap": {"bar": "missed, with an error in a change of 23%, against a bar of 9% and 39% for predicting no change", "least_change_taken_as_resolved": "26%"}, "mean bond length": {"bar": "missed, with an error in a change of 2.7% among films, against a bar of 2% and 22% for predicting no change", "least_change_taken_as_resolved": "4%"}, "mean coordination number": {"bar": "missed, with an error in a change of 13% (15% among films), against a bar of 10% and 69% for predicting no change", "least_change_taken_as_resolved": "17%"}}}, "atoms_in_the_cell": {"O": 66, "Si": 31, "Ti": 2}, "density_g_per_cm3": 2.369, "youngs_modulus_gpa": 67.682, "mean_coordination": 4.03, "mean_bond_length_angstrom": 1.636, "formation_energy_ev_per_atom": -2.983, "static_dielectric_constant": 4.204, "refractive_index": 1.517, "bulk_modulus_gpa": 39.922, "shear_modulus_gpa": 27.797, "electronic_dielectric_constant": 2.271, "hse06_gap_between_levels_at_gamma_ev": 5.287, "failures": [], "structure_from_the_learned_potential": {"cubic_cell_side_angstrom": 11.26, "positions_angstrom": {"O": [[5.899, 0.585, 3.606], [9.773, 5.198, 10.339], [9.377, 7.044, 3.226], [3.795, 10.903, 4.429], [2.252, 2.519, 1.128], [5.958, 9.666, 5.233], [0.373, 5.833, 3.965], [1.004, 11.08, 8.147], [8.269, 4.932, 8.179], [3.922, 5.6, 10.909], [10.037, 10.018, 2.174], [8.113, 0.359, 2.532], [0.479, 3.81, 5.803], [10.088, 3.724, 3.651], [0.763, 9.708, 10.434], [8.805, 4.271, 5.723], [3.467, 0.477, 8.236], [6.023, 4.932, 1.241], [0.39, 7.772, 2.197], [5.38, 10.107, 9.205], [7.741, 5.057, 3.413], [1.442, 2.324, 7.862], [3.388, 2.143, 3.587], [8.411, 2.368, 7.537], [10.601, 5.448, 1.523], [10.488, 6.468, 8.188], [2.174, 8.176, 4.003], [5.492, 2.406, 8.298], [2.637, 6.066, 5.828], [5.291, 9.341, 2.756], [8.385, 9.632, 4.4], [4.811, 1.141, 10.412], [7.661, 8.836, 9.386], [10.326, 0.247, 4.007], [10.003, 8.94, 7.966], [8.19, 10.795, 7.641], [7.72, 8.427, 6.776], [1.374, 3.6, 3.301], [6.434, 3.853, 6.465], [7.732, 2.506, 4.029], [1.296, 10.31, 2.908], [10.101, 0.271, 9.552], [6.362, 3.367, 10.575], [7.347, 1.131, 9.807], [0.134, 1.096, 1.707], [10.599, 3.828, 8.236], [8.502, 3.878, 0.906], [2.444, 8.816, 1.2], [4.605, 7.048, 1.665], [1.64, 4.889, 7.916], [10.756, 7.458, 5.72], [11.039, 3.2, 0.25], [2.731, 7.838, 10.071], [7.11, 7.316, 4.605], [3.858, 3.991, 6.857], [5.386, 7.488, 9.719], [7.122, 7.417, 2.051], [2.261, 0.969, 5.898], [3.204, 10.397, 10.569], [1.278, 8.015, 7.186], [6.059, 9.039, 0.328], [6.527, 2.358, 1.721], [3.811, 6.2, 8.285], [1.088, 1.092, 10.511], [4.745, 1.821, 5.808], [3.609, 4.506, 2.121]], "Si": [[0.258, 4.195, 4.255], [11.199, 11.101, 2.66], [3.542, 1.181, 4.903], [9.075, 10.625, 3.357], [7.817, 6.677, 3.306], [7.056, 1.485, 2.966], [3.932, 6.782, 9.773], [7.953, 3.837, 7.021], [5.995, 2.029, 9.773], [5.751, 8.211, 1.691], [9.783, 5.148, 8.74], [4.191, 11.157, 9.575], [5.118, 2.998, 6.851], [0.822, 1.996, 0.561], [5.252, 10.4, 3.972], [2.721, 3.194, 2.531], [2.062, 0.873, 7.509], [0.714, 3.677, 7.415], [4.505, 5.494, 1.171], [1.623, 8.75, 2.592], [3.023, 5.324, 7.212], [6.142, 8.887, 9.971], [9.98, 4.403, 0.461], [8.56, 3.881, 4.18], [10.791, 6.532, 2.695], [6.898, 3.652, 0.813], [7.303, 8.772, 5.269], [0.401, 11.124, 9.668], [10.916, 7.764, 7.317], [2.241, 9.149, 10.886], [8.405, 9.231, 7.991]], "Ti": [[1.374, 7.322, 5.426], [8.668, 0.939, 8.626]]}}, "structure_relaxed_by_dft": {"cubic_cell_side_angstrom": 11.233, "positions_angstrom": {"O": [[5.895, 0.576, 3.626], [9.742, 5.204, 10.322], [9.359, 7.033, 3.228], [3.773, 10.865, 4.418], [2.258, 2.515, 1.115], [5.932, 9.63, 5.25], [0.379, 5.826, 3.965], [0.996, 11.025, 8.123], [8.219, 4.943, 8.166], [3.916, 5.569, 10.874], [10.024, 9.994, 2.163], [8.097, 0.359, 2.515], [0.476, 3.8, 5.795], [10.071, 3.709, 3.641], [0.747, 9.665, 10.418], [8.777, 4.302, 5.705], [3.448, 0.493, 8.214], [6.022, 4.93, 1.23], [0.405, 7.768, 2.211], [5.366, 10.09, 9.166], [7.724, 5.039, 3.381], [1.393, 2.301, 7.853], [3.392, 2.13, 3.569], [8.368, 2.376, 7.495], [10.59, 5.442, 1.523], [10.449, 6.466, 8.161], [2.209, 8.162, 4.004], [5.498, 2.385, 8.27], [2.62, 6.029, 5.811], [5.287, 9.318, 2.76], [8.347, 9.597, 4.375], [4.796, 1.143, 10.392], [7.652, 8.831, 9.366], [10.299, 0.234, 4.016], [9.995, 8.948, 7.95], [8.159, 10.782, 7.593], [7.73, 8.391, 6.761], [1.385, 3.596, 3.297], [6.395, 3.863, 6.437], [7.722, 2.495, 4.032], [1.309, 10.296, 2.916], [10.064, 0.254, 9.52], [6.371, 3.358, 10.542], [7.341, 1.11, 9.783], [0.139, 1.106, 1.719], [10.543, 3.826, 8.22], [8.497, 3.855, 0.912], [2.455, 8.8, 1.201], [4.594, 7.04, 1.649], [1.623, 4.874, 7.916], [10.737, 7.449, 5.703], [11.022, 3.197, 0.238], [2.718, 7.802, 10.047], [7.082, 7.283, 4.594], [3.817, 3.943, 6.856], [5.377, 7.473, 9.705], [7.114, 7.407, 2.035], [2.239, 0.974, 5.877], [3.19, 10.365, 10.532], [1.287, 8.004, 7.17], [6.048, 9.046, 0.327], [6.503, 2.357, 1.726], [3.809, 6.178, 8.254], [1.081, 1.072, 10.487], [4.736, 1.797, 5.794], [3.612, 4.5, 2.122]], "Si": [[0.265, 4.187, 4.248], [11.178, 11.078, 2.667], [3.528, 1.172, 4.888], [9.05, 10.592, 3.344], [7.798, 6.659, 3.291], [7.038, 1.48, 2.967], [3.928, 6.756, 9.744], [7.916, 3.854, 6.995], [5.992, 2.017, 9.75], [5.742, 8.202, 1.682], [9.737, 5.153, 8.722], [4.176, 11.136, 9.546], [5.101, 2.979, 6.831], [0.825, 1.989, 0.557], [5.238, 10.368, 3.982], [2.727, 3.185, 2.52], [2.038, 0.864, 7.488], [0.69, 3.667, 7.409], [4.501, 5.483, 1.164], [1.644, 8.739, 2.598], [3.008, 5.293, 7.199], [6.13, 8.878, 9.946], [9.965, 4.398, 0.461], [8.543, 3.876, 4.168], [10.772, 6.526, 2.694], [6.891, 3.643, 0.813], [7.278, 8.736, 5.264], [0.39, 11.078, 9.645], [10.897, 7.761, 7.301], [2.233, 9.116, 10.858], [8.394, 9.223, 7.972]], "Ti": [[1.381, 7.304, 5.41], [8.648, 0.948, 8.584]]}}, "run_times": ["melt and quench on the learned potential PET-MAD-S 1.6 (with VASP's single points, to correct its pressure), 6 runs (99 atoms): 4,328 to 8,093 s each on 4 vCPUs (AMD EPYC).", "r²SCAN+rVV10 relaxation in VASP, 6 runs (99 atoms): 255 to 745 s each on 16 vCPUs (AMD EPYC, Intel Xeon).", "r²SCAN response to a field in VASP, 4 runs (99 atoms): 1,248 to 1,604 s each on 16 vCPUs (AMD EPYC).", "r²SCAN+rVV10 force constants in VASP, 4 runs (99 atoms): 479 to 1,087 s each on 16 vCPUs (AMD EPYC, Intel Xeon).", "r²SCAN+rVV10 elastic constants in VASP, 6 runs (99 atoms): 635 to 1,236 s each on 16 vCPUs (AMD EPYC, Intel Xeon).", "HSE06 levels in VASP, 4 runs (99 atoms): 116 to 211 s each on 16 vCPUs (AMD EPYC, Intel Xeon).", "r²SCAN optical spectrum in VASP, 4 runs (99 atoms): 381 to 643 s each on 16 vCPUs (AMD EPYC, Intel Xeon).", "r²SCAN response to a field in VASP (again, by damped steps, as the Born charges had missed their sum rule), 3 runs (99 atoms): 1,603 to 2,859 s each on 16 vCPUs (AMD EPYC)."]}